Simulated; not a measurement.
{"formula": "Ti3V2Zn", "space_group": "P4/mmm", "property": "Bader charges", "method": {"name": "r²SCAN, with Bader's analysis of the density", "program": "our DFT code", "known_error": "In our tests on over 100 crystals, our DFT code's and VASP's mean charges of an element differed by 0.01 e in the median, and by about 0.3 e at most, in perchlorates, where our DFT code's match a calculation with all the electrons."}, "notes": ["Sites are numbered by element in the order of the structure's list, and are given only where an element's atoms differ by 0.05 e or more.", "A Bader charge is not an oxidation state: in a salt it's usually smaller, and in an alloy it also counts how the atoms share the space.", "Our own script averages the atoms' charges, and gives any maximum of the density on a bond between two like atoms of a non-metal or metalloid to those atoms.", "Electrons between the atoms, as in an electride, count as an atom's unless the density has a maximum there.", "The remaining notes are on the crystal's structure and ground state.", "r²SCAN can give a metal moments that are too large, or that the real one lacks, and can choose the wrong order.", "r²SCAN's large moments on V made several metals' volumes over 5% too large in our tests."], "structure": {"cell": {"a": 3.171, "c": 9.484}, "sites": [["Ti", "1a", 0, 0, 0], ["Ti", "2g", 0, 0, 0.3363], ["V", "2h", 0.5, 0.5, 0.1674], ["Zn", "1d", 0.5, 0.5, 0.5]], "relaxed_in": "r²SCAN", "starting_structure": "a calculated one from the Alexandria database"}, "values": {"mean_charges_e": {"Ti": 0.87, "V": -0.7, "Zn": -1.19}, "charges_of_unlike_sites_e": {"Ti1": 0.78, "Ti2": 0.91}, "mean_basin_volumes_Å3": {"Ti": 12.8, "V": 18.8, "Zn": 19.3}}, "ground_state": {"method": "r²SCAN", "program": "our DFT code", "energy_above_hull_meV_per_atom": 0, "magnetic_order": "antiferromagnetic"}, "run_times": {"this_property": ["Our DFT code, r²SCAN single point with Bader charges (12 atoms, 486 k-points, spin-polarised): 18 s on 16 vCPUs (AMD EPYC)."]}}